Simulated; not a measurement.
{"conductor": "RhAl (CsCl type)", "fault": "a fault with a vector of about [0.44 -0.38 0.5], which began as the Al-rich antiphase boundary on (2 1 0), with the vector 1/2[1 -1 1]", "series": ["Planar faults in RhAl (CsCl type)", "The Al-rich antiphase boundary on (2 1 0), with the vector 1/2[1 -1 1], in CsCl type conductors"], "method_of_the_energies": "Plane-wave PAW DFT in our DFT code, at 0 K, without vibrations or spin–orbit coupling. The periodic cell has 54 atoms, and two faults about 18 Å apart, which an inversion makes alike. r²SCAN relaxed its atoms (to 0.015 eV/Å, on a coarser mesh, and without the program's test for saddles) and its third vector. The energies are single points on a mesh of 616 k-points in the whole zone, in 2 layers along the normal, with a Gaussian smearing of 0.15 eV extrapolated to none, and with the search for lower electronic states on. Those in PBEsol and RPBE are on r²SCAN's structures, scaled evenly to each method's own bulk volume. The plane waves fade out smoothly around 450 eV in r²SCAN, 450 eV in PBEsol and 450 eV in RPBE. The fault's energy is the excess over the perfect crystal, on the same k-points in the plane, so that much of their error cancels. This fault is off the crystal's composition, so its energy depends on the chemical potential of Al. It's given at that of elemental Al, the highest possible, at which the compound needn't be stable. It rises by 0.80 J/m² for each eV by which that potential is lower.", "method_of_the_resistance": "Landauer transmission at zero bias between two semi-infinite perfect crystals, from plane-wave PAW DFT in our DFT code, in r²SCAN, PBEsol and LAK (the meta-GGA of Lebeda, Aschebrock and Kümmel), all on one structure. The junction's potential comes from a slab of 74 atoms, with about 15 Å or more of each crystal, k-points that span 38 Å or more, a Gaussian smearing of 0.1 eV and no search for lower electronic states. The program then solved that slab again with Fermi–Dirac occupations at 300 K, on k-points that it chose for an error of 2% in the resistance (528 inequivalent ones in r²SCAN, where the table of runs counts the first run's). Each crystal's potential comes from a bulk run of its own. The plane waves fade out smoothly around 450 eV in r²SCAN, 360 eV in PBEsol and 570 eV in LAK. The conductance per area, G, is averaged over the electrons' energies at 300 K, with the atoms at rest, and is summed over 1,308 inequivalent k-points in r²SCAN, which the program refined. With G₁ and G₂ the perfect crystals' ballistic conductances, the specific resistance is 1/G − (1/G₁ + 1/G₂)/2, a formula that takes the arriving electrons' directions to be randomised. 1 fΩ m² is 10⁻¹⁵ Ω m². The junction is one fault of the periodic cell, cut midway to the next on each side, and not relaxed again.", "structure_found_by": "The crystal above a plane was moved by the vector, which has a part along the normal, so that atomic layers are missing or doubled there. The plane's place was chosen to leave it Al-rich. r²SCAN relaxed that from a shaken start, in its smallest repeat. So it's the sharp fault, with no search for a wider or rebuilt one.", "tests": "For four faults in Cu, Ru and NiAl, a cell about 1.5 times as long, on finer meshes, changed the energy by under 1% and the resistance by under 3%. On 15 ordered grain boundaries in 11 conductors, 25 Å of each crystal in the slab changed the resistance by at most 0.5%. As a second code, SIESTA with TBtrans repeated 21 of our smaller general boundaries and faults in PBEsol, on the same structures and by the same formula. Of those, 9 had guests, and all were drawn at random. Our DFT code's whole resistance differed from SIESTA's by a median 0.9%, and by at most 19%.", "lab_check": "We found no usable measurement of the resistance of a boundary or fault in such a compound. On elemental metals' clean boundaries this method missed its lab check, as in earlier studies, since real polycrystals resisted up to several times as much. These energies haven't been compared with measurements.", "geometry": {"r²SCAN_lattice_constants_A": [2.979, 2.979, 2.979], "further_slide_as_it_relaxed_A": 0.4, "Al_atoms_beyond_the_formula's_per_nm2": 5.0}, "doubts": ["Some of these results are doubtful; see the notes after them."], "energy_at_the_chemical_potential_of_elemental_Al_J_m2": {"r²SCAN": 0.675, "PBEsol": 0.684, "RPBE": 0.591}, "resistance": {"r²SCAN": {"specific_resistance_fOhm_m2": 1.72, "conductance_per_fOhm_m2": 0.2496, "perfect_crystal's_ballistic_conductance_per_fOhm_m2": 0.437, "percent_of_channels_reflected": 42.9, "program's_estimate_of_the_k_sum's_error_in_the_conductance_percent": 1.0}, "PBEsol": {"specific_resistance_fOhm_m2": 1.69, "conductance_per_fOhm_m2": 0.2551, "perfect_crystal's_ballistic_conductance_per_fOhm_m2": 0.448, "percent_of_channels_reflected": 43.0, "program's_estimate_of_the_k_sum's_error_in_the_conductance_percent": 1.1}, "LAK": {"specific_resistance_fOhm_m2": 1.81, "conductance_per_fOhm_m2": 0.2392, "perfect_crystal's_ballistic_conductance_per_fOhm_m2": 0.422, "percent_of_channels_reflected": 43.3, "program's_estimate_of_the_k_sum's_error_in_the_conductance_percent": 1.0}}, "its_range_across_methods_as_percent_of_their_mean": 7.2, "resistivity_that_one_such_fault_across_a_line_every_10_nm_would_add_uOhm_cm": {"r²SCAN": 17.2, "PBEsol": 16.9, "LAK": 18.1}, "copper_by_the_same_methods": {"of": "the mean of six asymmetric high-angle grain boundaries", "specific_resistance_fOhm_m2": {"r²SCAN": 0.185, "PBEsol": 0.184, "LAK": 0.19}, "this_one's_over_that": {"r²SCAN": 9.3, "PBEsol": 9.2, "LAK": 9.5}}, "the_fault": {"about": "In r²SCAN, against the perfect crystal with as many atoms, so that the excess volume and the changes in pairs include the change of composition. An atom is disturbed if its dozen or so nearest neighbours lie, as a root mean square, over 0.26 Å from their places on either side, where one of the wrong element counts as missing.", "repeat's_area_A2": 19.8, "excess_volume_A3_per_A2": 0.1, "disturbed_atoms_per_nm2": 40.3, "thickness_of_their_layer_A": 4.5, "change_in_pairs_within_2.78_A_per_nm2": {"Al–Al": 30.2, "Al–Rh": -40.3, "Rh–Rh": 0.0}, "shortest_distances_A": {"Al–Al": {"here": 2.65, "in_the_bulk": 2.98}, "Al–Rh": {"here": 2.43, "in_the_bulk": 2.58}, "Rh–Rh": {"here": 2.93, "in_the_bulk": 2.98}}, "roomiest_hole's_distance_to_its_atoms_A": {"here": 1.75, "in_the_bulk": 1.67}}, "structure": {"repeat_in_the_plane_A": [[2.9785, 0.0, 0.0], [0.0, 6.6602, 0.0]], "lower_crystal": {"fills_the_heights_below_A": -0.333, "vectors_A": [[-2.9785, 0.0, 0.0], [0.0, -6.6602, 0.0], [0.0, 2.6641, 1.332]], "atoms_A": [["Rh", 0.0, 0.0, 0.0], ["Al", -1.489, 0.666, 1.998]]}, "atoms_between_A": [["Rh", 0.0, 0.0, 0.0], ["Al", 1.489, 4.663, 0.67], ["Rh", 0.0, 2.659, 1.332], ["Al", 1.489, 0.661, 2.003], ["Rh", 0.0, 5.33, 2.659], ["Al", 1.489, 3.324, 3.324], ["Rh", 0.0, 1.314, 4.011], ["Al", 1.489, 5.989, 4.693], ["Rh", 0.0, 3.997, 5.283], ["Al", 1.489, 1.971, 5.995], ["Rh", 0.0, 6.571, 6.766], ["Al", 1.489, 4.582, 7.32], ["Rh", -0.001, 2.655, 7.895], ["Al", 1.489, 0.883, 8.638], ["Al", 0.0, 5.501, 9.442], ["Rh", 1.49, 3.729, 10.185], ["Al", 0.0, 1.802, 10.76], ["Rh", 1.489, 6.473, 11.314], ["Al", 0.0, 4.413, 12.084], ["Rh", 1.489, 2.386, 12.797], ["Al", 0.0, 0.395, 13.386], ["Rh", 1.489, 5.07, 14.068], ["Al", 0.0, 3.059, 14.755], ["Rh", 1.489, 1.053, 15.421], ["Al", 0.0, 5.723, 16.077], ["Rh", 1.489, 3.724, 16.747], ["Al", -0.001, 1.72, 17.41], ["Rh", 1.489, 6.383, 18.079]], "upper_crystal": {"fills_the_heights_above_A": 18.412, "vectors_A": [[-2.9785, 0.0, 0.0], [0.0, -6.6602, 0.0], [0.0, 2.6641, 1.332]], "atoms_A": [["Rh", 1.489, -0.277, 18.079], ["Al", -0.001, 0.389, 20.077]]}}, "notes_on_the_results": {"doubts": ["Its two sides slid by a further 0.4 Å, so its vector is now about [0.44 -0.38 0.5] in the conventional cell's three vectors, and its values aren't those of the ideal antiphase boundary."]}, "run_times": ["r²SCAN relaxation of the bulk, in our DFT code, 2 runs (1 to 2 atoms): 5 to 7 s each on 16 vCPUs (AMD EPYC).", "r²SCAN relaxation of the faulted cell, in our DFT code (54 atoms): 120 s on 16 vCPUs (AMD EPYC 9755).", "r²SCAN single points of the grains' perfect crystals, in our DFT code, 2 runs (2 atoms): 20 to 165 s each on 16 vCPUs (Intel Xeon 6975P-C).", "r²SCAN single point of the bicrystal, in our DFT code (54 atoms): 925 s on 32 vCPUs (Intel Xeon).", "PBEsol relaxation of the bulk, in our DFT code (2 atoms): 8 s on one H200.", "PBEsol single point of the bicrystal, in our DFT code (54 atoms): 328 s on 32 vCPUs (Intel Xeon).", "PBEsol single points of the grains' perfect crystals, in our DFT code (2 atoms): 86 s on 16 vCPUs (Intel Xeon 6975P-C).", "RPBE relaxation of the bulk, in our DFT code (2 atoms): 7 s on one H200.", "RPBE single point of the bicrystal, in our DFT code (54 atoms): 272 s on 32 vCPUs (Intel Xeon).", "RPBE single points of the grains' perfect crystals, in our DFT code (2 atoms): 111 s on 16 vCPUs (Intel Xeon 6975P-C).", "r²SCAN single point of elemental Al, in our DFT code (1 atoms): 7 s on one H200.", "PBEsol relaxation of the bulk, in our DFT code (1 atoms): 5 s on 16 vCPUs (AMD EPYC).", "PBEsol single point of elemental Al, in our DFT code (1 atoms): 6 s on 16 vCPUs (AMD EPYC).", "RPBE relaxation of the bulk, in our DFT code (1 atoms): 6 s on 16 vCPUs (AMD EPYC).", "RPBE single point of elemental Al, in our DFT code (1 atoms): 6 s on 16 vCPUs (AMD EPYC).", "r²SCAN transmission in our DFT code (74 atoms): 16,156 s on 32 vCPUs (AMD EPYC 9755).", "PBEsol transmission in our DFT code (74 atoms): 3,827 s on 32 vCPUs (AMD EPYC).", "LAK transmission in our DFT code (74 atoms): 26,136 s on 32 vCPUs (AMD EPYC 9755)."]}